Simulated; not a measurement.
{"formula": "La3CuAl2O9", "space_group": "P-3m1", "property": "band gap and magnetic moments under pressure", "method": {"name": "r²SCAN, from cells of slightly less and more volume with the shape and atoms relaxed, at 0 K", "program": "dft", "known_error": "In our tests of r²SCAN on nine mostly stiff crystals without moments, the gap's dE/d ln V was on average 1.0 eV from the measured one and its dE/dP 7 meV per GPa, though a soft crystal's error per GPa can be many times that, and those tests say nothing of a magnet's slopes."}, "notes": ["The remaining notes are on the crystal's structure and ground state.", "r²SCAN can choose the wrong magnetic order, or give one to a crystal that really has none."], "caution": "The crystal's structure or ground state is in some doubt; see the notes after the results.", "structure": {"cell": {"a": 5.387, "c": 6.606}, "sites": [["La", "1a", 0, 0, 0], ["La", "2d", "1/3", "2/3", 0.3396], ["Cu", "1b", 0, 0, 0.5], ["Al", "2d", "1/3", "2/3", 0.8409], ["O", "3e", 0.5, 0, 0], ["O", "6i", 0.1701, 0.8299, 0.6707]], "relaxed_in": "r²SCAN", "starting_structure": "a calculated one from the Alexandria database"}, "values": {"gap_slope_with_pressure_meV_per_GPa": 7.6, "gap_slope_with_log_volume_eV": -1.55, "least_direct_gap_slope_with_log_volume_eV": -1.57, "log_moment_slope_with_log_volume": -0.03, "hydrostatic_bulk_modulus_GPa": 203}, "ground_state": {"method": "r²SCAN", "program": "dft", "energy_above_hull_meV_per_atom": 45, "band_gap_eV": 1.06, "magnetic_order": "antiferromagnetic"}, "notes_on_the_results": {"notes": ["With 2% less and more volume (steps of 0.02 in ln V), and the shape and atoms relaxed, in the same magnetic order, the pressure changes by +4.24 and −3.89 GPa, which is a bulk modulus of 203 GPa. Each 1% of volume changes a by 0.33% and c by 0.33%.", "The r²SCAN gap changes by +31 meV when squeezed and by −31 meV when stretched, so dE/d ln V is −1.55 eV and dE/dP is 7.6 meV per GPa.", "The least direct gap changes by +31 meV when squeezed and by −32 meV when stretched, so its dE/d ln V is −1.57 eV and its dE/dP is 7.7 meV per GPa.", "The integral of the spin density's size, which is 0.14 μB per atom, changes by +0.06% when squeezed and by −0.07% when stretched, so d ln m/d ln V is −0.03.", "The remaining notes are on the crystal's structure and ground state.", "A non-collinear magnetic order, of which none was calculated, is likely to be lower.", "Without a U, the gap in r²SCAN of a compound with moments on an open d shell can be several times too narrow."]}, "run_times": {"this_property": ["r²SCAN relaxation in a fixed cell, 7 runs (30 atoms, 120 k-points, spin-polarised): from 25 s (2 steps) to 49 s (4 steps) on 16 vCPUs (AMD EPYC), summing to 4.3 min.", "r²SCAN single point with band energies, 3 runs (30 atoms, 120 k-points, spin-polarised): from 35 s to 38 s (both of those: bands at 60 k-points) on 16 vCPUs (AMD EPYC), summing to 1.8 min.", "Together these used 98 vCPU-minutes."]}}